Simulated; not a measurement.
{"formula": "Ca2Ag4ZnGa3", "space_group": "P-4m2", "property": "orbital make-up of the electronic states", "method": {"name": "r²SCAN, with Löwdin's projections of the states", "program": "our DFT code", "known_error": "In our tests on 61 crystals, our DFT code and VASP agreed within 0.05 eV on a centre and 1 point on a share nine times in ten, but another choice of orbitals often changes a share by 10 to 60% of itself, and typically moves a centre by 0.1 eV, or by 0.3 for an early metal's d and 0.7 for a metal's p."}, "notes": ["Our DFT code projects the states on free atoms' orbitals, made orthogonal by Löwdin's method, and our own script averages over energy, so counts and shares are approximate.", "A shell's centre is the mean energy of the middle 80% of its filled states, over all its element's atoms, and its marks are the means around their 10% and 90% points. Its count includes its share of the bonds, so a formally empty shell has one too.", "In our tests against measurement (in arXiv:1505.05245 and arXiv:2007.11150), r²SCAN put the d states of Zn and Cd 1.6 to 3.2 eV too high.", "Energies are from the Fermi level, and states are counted down to −12 eV, or −17 for Zn 3d, Ga 4s and Ga 4p. A shell may have gaps between its marks, so its centre is a mean and needn't be a level. Weight in a distant band can pull a mark far out, and the centre too.", "Densities of states are of both spins, and are converged to about 5%, except beside narrow peaks and in dips. Those at the Fermi level are averaged over about 0.1 eV, so beside a steep edge they take in its tail.", "The rest of the states lies in shells that aren't named, such as most elements' outer s, or in no orbital, as between the atoms. Most metals' empty p shells aren't projected on, so their neighbours' counts and shares take in part of that weight.", "The empty d shell of Ca is projected on for the shares, and not for the counts.", "The d shell of Ca is wide enough to take in part of the neighbours' states, so its weight at the Fermi level can be too high."], "structure": {"cell": {"a": 4.257, "c": 11.266}, "sites": [["Ca", "2g", 0, 0.5, 0.2492], ["Ag", "1a", 0, 0, 0], ["Ag", "1b", 0.5, 0.5, 0], ["Ag", "2g", 0, 0.5, 0.6372], ["Zn", "1c", 0.5, 0.5, 0.5], ["Ga", "1d", 0, 0, 0.5], ["Ga", "2g", 0, 0.5, 0.8627]], "relaxed_in": "r²SCAN", "starting_structure": "a calculated one from the Alexandria database"}, "values": {"filled_shells": {"Ag 4d": {"electrons_per_atom": 9.8, "centre_eV": -5.32, "lower_mark_eV": -6.3, "upper_mark_eV": -4.4}, "Zn 3d": {"electrons_per_atom": 10.0, "centre_eV": -7.52, "lower_mark_eV": -7.7, "upper_mark_eV": -6.9}, "Ga 4s": {"electrons_per_atom": 1.5, "centre_eV": -6.35, "lower_mark_eV": -8.4, "upper_mark_eV": -1.8}, "Ga 4p": {"electrons_per_atom": 2.8, "centre_eV": -2.44, "lower_mark_eV": -5.9, "upper_mark_eV": -0.3}}, "states_at_the_fermi_level_per_eV_per_atom": 0.49, "mean_states_per_eV_per_atom_in_ranges_from_the_fermi_level": {"−1.5 to 0 eV": 0.41, "−0.3 to 0 eV": 0.47, "0 to 0.3 eV": 0.48, "0 to 1.5 eV": 0.4}, "shares_at_the_fermi_level_percent": {"Ga 4p": 49, "Ca 3d": 22, "Ag 4d": 6, "Ga 4s": 3, "the rest": 20}, "states_at_the_fermi_level_per_eV_per_atom_of_its_element": {"Ca 3d": 0.53, "Ag 4d": 0.073, "Zn 3d": 0.008, "Ga 4s": 0.052, "Ga 4p": 0.79}}, "ground_state": {"method": "r²SCAN", "program": "our DFT code", "energy_above_hull_meV_per_atom": 77, "magnetic_order": "none"}, "notes_on_the_results": {"notes": ["Within 1.5 eV of the Fermi level the density of states, per eV and atom and averaged over about 0.1 eV, is highest (0.50) at −0.05 eV. Within 1.5 eV of the Fermi level it is lowest (0.28) at the upper end of that range."]}, "run_times": {"this_property": ["Our DFT code, r²SCAN single point with density of states, 2 runs (10 atoms, 256 k-points, 1,536-point k-mesh for the density of states): 32 to 39 s each on 16 vCPUs (AMD EPYC).", "Of these, the runs added for the analysis of the shells (methods run: r²SCAN) used 8.5 vCPU-minutes.", "Of these, the runs added for the analysis of the Fermi level (methods run: r²SCAN) used 10 vCPU-minutes.", "A calculation may also rest on runs that weren't added for it."]}}